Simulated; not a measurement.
{"formula": "LaNiRh2Ga4", "space_group": "R-3m", "property": "electric field gradients and quadrupole couplings", "method": {"name": "r²SCAN", "program": "our DFT code", "known_error": "In our tests on 74 crystals, 83 quadrupole couplings of various elements lay typically 10% from the measured ones, and within 25% four times in five, though small ones can be far off."}, "notes": ["The gradients are for atoms at rest. Vzz is the tensor's principal value of largest size. A coupling is the size of eQVzz/h, for the isotope's tabulated quadrupole moment Q (Stone, IAEA, INDC(NDS)-0833, 2021). A site's number counts its element's sites in the structure's order.", "The gradient at Ni is less sure than the known error says. In our repeats of gradients over 0.3 × 10²¹ V/m² that passed our other checks, our DFT code's and VASP's sizes differed by over a quarter at 17 of 48 sites of Ni and 12 of 44 of Ir, against 4% of all others."], "caution": "Some of these results are doubtful; see the notes after them.", "values": {"sites": {"La": {"Vzz_1e21_V_per_m2": 5.31, "asymmetry": 0.0, "isotope": "139La", "quadrupole_coupling_size_MHz": 26.5, "highest_NQR_line_MHz": 5.67}, "Ni": {"Vzz_1e21_V_per_m2": 0.5, "asymmetry": 0.0, "isotope": "61Ni", "quadrupole_coupling_size_MHz": 1.96, "highest_NQR_line_MHz": 0.98}, "Rh": {"Vzz_1e21_V_per_m2": 0.61, "asymmetry": 0.0}, "Ga1": {"Vzz_1e21_V_per_m2": 2.91, "asymmetry": 0.0, "Vzz_axis": "along c (towards a neighbouring Rh)", "isotope": "69Ga", "quadrupole_coupling_size_MHz": 12.0, "highest_NQR_line_MHz": 6.02}, "Ga2": {"Vzz_1e21_V_per_m2": -2.7, "asymmetry": 0.0, "Vzz_axis": "along c (towards a neighbouring Ni)", "isotope": "69Ga", "quadrupole_coupling_size_MHz": 11.2, "highest_NQR_line_MHz": 5.58}}}, "structure": {"cell": {"a": 4.196, "c": 26.7}, "sites": [["La", "3a", 0, 0, 0], ["Ni", "3b", 0, 0, 0.5], ["Rh", "6c", 0, 0, 0.227], ["Ga", "6c", 0, 0, 0.1326], ["Ga", "6c", 0, 0, 0.4068]], "relaxed_in": "r²SCAN", "starting_structure": "a calculated one from the Alexandria database"}, "ground_state": {"method": "r²SCAN", "program": "our DFT code", "energy_above_hull_meV_per_atom": 58, "magnetic_order": "none"}, "notes_on_the_results": {"notes": ["By Löwdin's projections, Ga1's p orbital along the axis of Vzz holds 0.69 electrons, and the two across it 0.77 each on average; Ga2's p orbital along the axis of Vzz holds 0.82 electrons, and the two across it 0.72 each on average. These counts move charge from anions to cations, so they compare only between sites with like neighbours, and to about 0.03 electron. In our tests an imbalance of under 0.2 electron followed the gradient poorly.", "At La, Ni and Rh, a coarser mesh of k-points may change the gradient by up to a quarter, or by 0.04 × 10²¹ V/m² where it is small."]}, "run_times": {"this_property": ["Our DFT code, r²SCAN single point with electric field gradients (8 atoms, 3,267 k-points): 20 s on 16 vCPUs (AMD EPYC).", "Our DFT code, r²SCAN single point with electric field gradients (8 atoms, 1,350 k-points): 41 s on 4 vCPUs (AMD EPYC).", "Our DFT code, r²SCAN single point (8 atoms, 722 k-points): 30 s on 4 vCPUs (AMD EPYC).", "Together these used 10 vCPU-minutes."]}}